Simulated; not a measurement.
{"formula": "Sr2InSi2", "space_group": "Cmmm", "property": "optical response and colour of a metal", "method": {"name": "r²SCAN", "program": "dft", "known_error": "In our tests on 21 metals, its reflectance near 633 nm missed the measured one by 4 percentage points in the median, but by 19 to 28 in copper, TiN and AuAl₂, and in an earlier test by 38 in VN."}, "notes": ["The spectrum is that of independent particles, without local fields or spin–orbit coupling. The free electrons' damping isn't calculated, but taken as 0.1 eV. The transitions between bands are smeared by 0.1 eV, and their lifetimes, which would smooth peaks and dips, are left out.", "A reflectance is a flat surface's at normal incidence, and the colour is that of its mirror reflection in daylight. They and ε are means over polarisations. The film is free-standing and has that mean ε, and the sunlight is AM1.5G. The sphere is far smaller than the wavelength, and a value for a range is a mean over photon energy. The dip is the lowest clear local minimum from 390 to 750 nm, and its place is only rough.", "The lowest plasmon is taken as the first energy at which ε₁ rises through zero with an ε₂ under 2, or under 5 if that zero is sharp. The strongest peak of energy loss can lie far higher. Over 8 eV ε₁ often grazes zero, so the plasmon can be many eV wide, and another zero could have counted. Its energy hasn't been tested against measurement."], "structure": {"cell": {"a": 3.92, "b": 15.062, "c": 4.634}, "sites": [["Sr", "4i", 0, 0.1307, 0], ["In", "2c", 0.5, 0, 0.5], ["Si", "4j", 0, 0.2954, 0.5]], "relaxed_in": "r²SCAN", "starting_structure": "a calculated one from the Alexandria database"}, "values": {"unscreened_plasma_energy_of_free_electrons_eV": 4.27, "least_unscreened_plasma_energy_over_polarisations_eV": 4.0, "polarisation_of_plasmon_and_onset": "along a", "lowest_plasmon_eV": 11.85, "interband_onset_eV": null, "reflectance_percent": {"450 nm": 44, "550 nm": 36, "633 nm": 45, "650 nm": 47}, "permittivity_at_633_nm": {"ε1": -1.9, "ε2": 14}, "dip_in_reflectance": {"wavelength_nm": 550, "reflectance_percent": 36}, "interband_ε2": {"0.5 eV": 9.8, "0.75 eV": 9.0, "1 eV": 13, "1.25 eV": 14, "1.5 eV": 15, "2 eV": 13, "3 eV": 10, "5 eV": 5.0}, "plasmonic_quality_−ε1/ε2_at_633_nm": 0.13, "colour_CIELAB": {"L*": 68, "a*": 8, "b*": -5, "C*": 9}, "sunlight_absorbed_by_an_opaque_piece_percent": 50, "daylight_through_a_10_nm_film_percent": 39, "width_of_hyperbolic_range_eV": 0.0, "absorption_of_a_small_sphere_in_water_um2_per_um3": {"400 to 700 nm": 18, "700 to 1350 nm": 9.8}, "mean_interband_ε2_from_800_to_2500_nm": 12}, "ground_state": {"method": "r²SCAN", "program": "dft", "energy_above_hull_meV_per_atom": 49, "magnetic_order": "none"}, "notes_on_the_results": {"notes": ["The free electrons' plasma energy is 4.27 eV (4.7 along a, 4.0 along b and 4.0 along c). The plasmon is given for light polarised along a, where the crystal conducts best. That polarisation's ε₁ first rises through zero at 1.04 eV, but with an ε₂ of 18 that is too damped to count as a plasmon. The lowest zero that is sharp, or has little loss, is the plasmon at 11.85 eV.", "Up to 8 eV, the mean ε₂ of the transitions between bands has local peaks of 16 at 1.7 eV and 13 at 3.5 eV. For light polarised along a, the ε₂ of the transitions between bands is already over 1 at 0.3 eV, the lowest energy that is looked at, so no onset is given. A clear window, in which it stays under 1 just above the plasmon, is looked for only where the plasmon lies under 5 eV.", "At 633 nm, by axis, ε is −0.88 + 9.9i along a, −5.0 + 28i along b and 0.18 + 5.0i along c. Depending on the polarisation, it reflects 44% along a, 62% along b and 30% along c, a contrast of 32 points.", "Between 0.5 and 5 eV, a small sphere of it in water absorbs with its most prominent peak at 2.04 eV, where its cross-section for each volume is 19 μm² per μm³ and ε is 0.70 + 4.4i for the polarisation that absorbs most. By 5 eV that cross-section has risen further, to 104. The sphere's plasmon needs ε₁ near −3.5 and a small ε₂.", "From 1.93 eV to 5.50 eV, ε₁ is negative for one polarisation and positive for another, and that is the widest of several such stretches. But to count as hyperbolic it has to be larger in size than ε₂ in both, and no such range is 0.05 eV wide. Within that stretch it comes nearest at 3.55 eV, where ε is −1.5 + 19i along a, −7.0 + 12i along b and 4.3 + 7.6i along c."]}, "run_times": {"this_property": ["r²SCAN single point with independent-particle optics (5 atoms, 450 k-points, 225-point k-mesh for the optics, 70 bands, k·p interpolation between the k-points): 46 s on 4 vCPUs (AMD EPYC)."]}}